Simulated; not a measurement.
{"formula": "Sr2Mg3In4Al", "space_group": "P-4m2", "property": "orbital make-up of the electronic states", "method": {"name": "r²SCAN, with Löwdin's projections of the states", "program": "our DFT code", "known_error": "In our tests on 61 crystals, our DFT code and VASP agreed within 0.05 eV on a centre and 1 point on a share nine times in ten, but another choice of orbitals often changes a share by 10 to 60% of itself, and typically moves a centre by 0.1 eV, or by 0.3 for an early metal's d and 0.7 for a metal's p."}, "notes": ["Our DFT code projects the states on free atoms' orbitals, made orthogonal by Löwdin's method, and our own script averages over energy, so counts and shares are approximate.", "A shell's centre is the mean energy of the middle 80% of its filled states, over all its element's atoms, and its marks are the means around their 10% and 90% points. Its count includes its share of the bonds, so a formally empty shell has one too.", "Energies are from the Fermi level, and states are counted down to −17 eV. A shell may have gaps between its marks, so its centre is a mean and needn't be a level. Weight in a distant band can pull a mark far out, and the centre too.", "Densities of states are of both spins, and are converged to about 5%, except beside narrow peaks and in dips. Those at the Fermi level are averaged over about 0.1 eV, so beside a steep edge they take in its tail.", "The rest of the states lies in shells that aren't named, such as most elements' outer s, or in no orbital, as between the atoms. Most metals' empty p shells aren't projected on, so their neighbours' counts and shares take in part of that weight.", "The empty d shell of Sr is projected on for the shares, and not for the counts.", "The d shell of Sr is wide enough to take in part of the neighbours' states, so its weight at the Fermi level can be too high.", "These states are calculated without spin–orbit coupling, which would split In 5p."], "structure": {"cell": {"a": 4.622, "c": 12.65}, "sites": [["Sr", "2g", 0, 0.5, 0.2432], ["Mg", "1a", 0, 0, 0], ["Mg", "2g", 0, 0.5, 0.6419], ["In", "1c", 0.5, 0.5, 0.5], ["In", "1d", 0, 0, 0.5], ["In", "2g", 0, 0.5, 0.8644], ["Al", "1b", 0.5, 0.5, 0]], "relaxed_in": "r²SCAN", "starting_structure": "a calculated one from the Alexandria database"}, "values": {"filled_shells": {"In 5s": {"electrons_per_atom": 1.4, "centre_eV": -5.5, "lower_mark_eV": -7.7, "upper_mark_eV": -2.1}, "In 5p": {"electrons_per_atom": 3.0, "centre_eV": -1.99, "lower_mark_eV": -5.2, "upper_mark_eV": -0.4}, "Al 3p": {"electrons_per_atom": 2.4, "centre_eV": -2.82, "lower_mark_eV": -6.4, "upper_mark_eV": -0.7}}, "states_at_the_fermi_level_per_eV_per_atom": 0.35, "mean_states_per_eV_per_atom_in_ranges_from_the_fermi_level": {"−1.5 to 0 eV": 0.52, "−0.3 to 0 eV": 0.38, "0 to 0.3 eV": 0.29, "0 to 1.5 eV": 0.32}, "shares_at_the_fermi_level_percent": {"In 5p": 61, "Sr 4d": 22, "In 5s": 4, "Al 3p": 4, "the rest": 10}, "states_at_the_fermi_level_per_eV_per_atom_of_its_element": {"Sr 4d": 0.38, "In 5s": 0.034, "In 5p": 0.53, "Al 3p": 0.13}}, "ground_state": {"method": "r²SCAN", "program": "our DFT code", "energy_above_hull_meV_per_atom": 46, "magnetic_order": "none"}, "notes_on_the_results": {"notes": ["Within 1.5 eV of the Fermi level the density of states, per eV and atom and averaged over about 0.1 eV, is highest (0.69) at −1.00 eV. It stays above half of that from −2.68 to +0.03 eV, which reaches beyond those 1.5 eV. Within 1.5 eV of the Fermi level it is lowest (0.16) at +0.80 eV."]}, "run_times": {"this_property": ["Our DFT code, r²SCAN single point with density of states, 2 runs (10 atoms, 192 k-points, 1,176-point k-mesh for the density of states): 31 to 37 s each on 16 vCPUs (AMD EPYC).", "Of these, the runs added for the analysis of the shells (methods run: r²SCAN) used 9.9 vCPU-minutes.", "Of these, the runs added for the analysis of the Fermi level (methods run: r²SCAN) used 8.3 vCPU-minutes.", "A calculation may also rest on runs that weren't added for it."]}}